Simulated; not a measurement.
{"formula": "KSrBi", "space_group": "Pnma", "property": "band gap", "method": {"name": "HSE06, without phonons or spin–orbit coupling, but for the values that name the coupling", "program": "dft", "known_error": "In our tests on 56 compounds of Tl, Pb or Bi, HSE06 without spin–orbit coupling missed the measured gap by 0.5 eV on average, and was usually too wide."}, "notes": ["The change that spin–orbit coupling makes to the gap is from HSE06 made self-consistent with it.", "In our tests on 16 gaps under 4 eV, HSE06 with the coupling was 0.2 eV narrower than measured on average, and it can be 1 eV narrower in an ionic crystal."], "structure": {"cell": {"a": 8.99, "b": 5.53, "c": 9.904}, "sites": [["K", "4c", 0.0137, 0.25, 0.1786], ["Sr", "4c", 0.1543, 0.25, 0.5811], ["Bi", "4c", 0.2782, 0.25, 0.8992]], "relaxed_in": "r²SCAN+rVV10", "starting_structure": "a calculated one from the Open Quantum Materials Database"}, "values": {"band_gap_eV": 1.27, "gap_type": "direct", "valence_top_at": "Γ", "conduction_bottom_at": "Γ", "least_direct_gap_eV": 1.27, "band_gap_with_spin_orbit_eV": 0.91, "least_direct_gap_with_spin_orbit_eV": 0.91}, "ground_state": {"method": "r²SCAN+rVV10", "program": "dft", "energy_above_hull_meV_per_atom": 0, "band_gap_eV": 1.24, "band_gap_with_spin_orbit_eV": 0.93, "magnetic_order": "none"}, "run_times": {"this_property": ["HSE06 single point with band energies (12 atoms, 45 k-points, bands at 8 k-points): 30 s on 32 vCPUs (Intel Xeon).", "HSE06 single point (12 atoms, 12 k-points): 16 s on 16 vCPUs (Intel Xeon).", "HSE06+SOC single point (12 atoms, 12 k-points): 49 s on 16 vCPUs (AMD EPYC).", "Together these used 33 vCPU-minutes."]}}